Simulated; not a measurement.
{"formula": "BaSr3Ge2", "space_group": "Pmc2_1", "property": "lattice thermal conductivity", "of": {"temperature_K": 300}, "method": {"name": "the phonons' Boltzmann equation with three-phonon, four-phonon and isotope scattering, and wave-like tunnelling between branches, on forces from r²SCAN", "program": "The DFT code, phono3py 4.13 and FourPhonon 1.3, with our own scripts for the force constants", "known_error": "In our test of r²SCAN near 300 K on 44 crystals that are bonded in three dimensions, it lay typically 13% above single crystals' measured values and 50% above polycrystals', and one in ten was off by a factor of 2."}, "notes": ["Ba and Sr are ordered here on sites with like surroundings, over which a real sample may mix them at random. The conductivity is the ordered model's. Scattering by disorder is left out, so the disordered alloy's may be several times lower, above all where it mixes unlike masses.", "The conductivity is a mean over directions, for the perfect lattice as it is at 0 K, whether or not that survives to this temperature.", "The force constants were fitted to the forces in 118 randomly displaced supercells, with Born charges found by perturbation theory with r²SCAN.", "The strongest bonds set the cubic forces' share, which says little of a loosely held atom.", "The carriers' medians are weighted by the heat that each mode carries, and that of the free path needn't be the product of the other two. These medians follow whichever modes still carry the heat, so more scattering can raise them.", "Branches are counted from the lowest at each wavevector.", "The phonons' mesh has 637 wavevectors, and a listed mode's share of the heat is that of all its equivalent wavevectors together. The modes nearest Γ also stand for the longer waves that the mesh misses, so their shares, and those of the lowest frequencies, depend on the mesh.", "Tunnelling between branches is in the conductivity, and is left out of the shares of the heat and of the medians.", "An element's sites are numbered in the order in which the structure lists them.", "Wavevectors q are in the reciprocal axes of the conventional cell."], "caution": "The crystal's structure or ground state is in some doubt; see the notes after the results.", "values": {"conductivity_W_per_m_K": 0.88, "conductivity_by_axis_W_per_m_K": {"a": 0.92, "b": 0.91, "c": 0.82}, "isotopically_pure_conductivity_W_per_m_K": 0.89, "conductivity_in_100_nm_grains_W_per_m_K": 0.75, "conductivity_by_axis_within_one_100_nm_grain_W_per_m_K": {"a": 0.78, "b": 0.76, "c": 0.71}, "frequency_below_which_heat_is_carried_in_100_nm_grains_cm-1": {"50%": 39, "90%": 112}, "percent_of_heat_by_the_lowest_three_branches_in_100_nm_grains": 53, "lattice_thermal_diffusivity_mm2_per_s": 0.76, "isochoric_heat_capacity_MJ_per_m3_K": 1.16, "heat_carriers": {"median_free_path_nm": 10, "median_speed_km_per_s": 1.6, "median_lifetime_ps": 6.1, "percent_of_heat_capacity_that_carries_half_the_heat": 1.3}, "frequency_below_which_heat_is_carried_cm-1": {"50%": 33, "90%": 108}, "percent_of_heat_by_frequency_cm-1": {"0 to 20": 27, "20 to 40": 33, "40 to 60": 12, "60 to 80": 8, "80 to 100": 8, "100 to 120": 7, "120 to 140": 4, "over 140": 2}, "percent_of_heat_by_branch": {"1": 17, "2": 19, "3": 25, "4": 3, "5": 3, "6": 3, "7 to 36": 30}, "modes_that_carry_the_most_heat": [{"branch": 3, "at": "q = (0, 1/7, 0)", "equivalent_wavevectors": 2, "frequency_cm-1": 17, "speed_km_per_s": 3.4, "lifetime_ps": 41, "percent_of_heat": 3.5}, {"branch": 3, "at": "q = (1/13, 0, 0)", "equivalent_wavevectors": 2, "frequency_cm-1": 17, "speed_km_per_s": 3.4, "lifetime_ps": 40, "percent_of_heat": 3.5}, {"branch": 3, "at": "q = (0, 1/7, 1/7)", "equivalent_wavevectors": 4, "frequency_cm-1": 25, "speed_km_per_s": 3.2, "lifetime_ps": 18, "percent_of_heat": 2.6}, {"branch": 3, "at": "q = (1/13, 1/7, 1/7)", "equivalent_wavevectors": 8, "frequency_cm-1": 31, "speed_km_per_s": 3.1, "lifetime_ps": 8.3, "percent_of_heat": 2.0}, {"branch": 3, "at": "q = (0, 0, 1/7)", "equivalent_wavevectors": 2, "frequency_cm-1": 18, "speed_km_per_s": 3.1, "lifetime_ps": 22, "percent_of_heat": 2.0}, {"branch": 3, "at": "q = (1/13, 1/7, 0)", "equivalent_wavevectors": 4, "frequency_cm-1": 24, "speed_km_per_s": 3.2, "lifetime_ps": 14, "percent_of_heat": 1.9}, {"branch": 2, "at": "q = (0, 1/7, 0)", "equivalent_wavevectors": 2, "frequency_cm-1": 10, "speed_km_per_s": 2.0, "lifetime_ps": 58, "percent_of_heat": 1.7}, {"branch": 3, "at": "q = (1/13, 0, 1/7)", "equivalent_wavevectors": 4, "frequency_cm-1": 27, "speed_km_per_s": 3.4, "lifetime_ps": 9.6, "percent_of_heat": 1.7}], "heat_capacity_weighted_anharmonic_linewidth_percent_of_frequency": 2.8, "cubic_forces_at_classical_thermal_displacements_percent_of_harmonic": 19, "four_phonon_percent_of_heat_carrying_phonons_scattering": 12, "tunnelling_percent_of_conductivity": 22}, "structure": {"cell": {"a": 5.222, "b": 9.624, "c": 8.385}, "sites": [["Ba", "2a", 0, 0.076, 0], ["Sr", "2a", 0, 0.3323, 0.3714], ["Sr", "2b", 0.5, 0.1735, 0.6665], ["Sr", "2b", 0.5, 0.4254, 0.0426], ["Ge", "2a", 0, 0.3538, 0.7575], ["Ge", "2b", 0.5, 0.1523, 0.2777]], "relaxed_in": "r²SCAN", "starting_structure": "a calculated one from the Alexandria database"}, "ground_state": {"method": "r²SCAN", "program": "dft", "energy_above_hull_meV_per_atom": 4, "magnetic_order": "none"}, "notes_on_the_results": {"notes": ["The conductivity would be 12% higher without four-phonon scattering, and unchanged in the relaxation-time approximation.", "Our own correction for the longest sound waves, which phono3py's mesh samples poorly, gives 10% of the conductivity.", "The grains' walls are taken to scatter every phonon. The conductivity in grains includes 0.19 W/(m K) of tunnelling, which was calculated again with the walls' scattering added to the modes' widths. The values by axis within one grain include tunnelling.", "Tunnelling isn't calculated again for the mean values without four-phonon scattering and with one isotope of each element, but is held at 0.19 W/(m K).", "By the fitted force constants, the lowest optical mode at Γ is 49 cm⁻¹, moving the atoms mostly along a, with 59% of its kinetic energy on Ba, 22% on Sr (15% on Sr3) and 18% on Ge; and the lowest mode of the waves that double the cell, at q = (0, 1/2, 0), is 28 cm⁻¹, moving the atoms mostly along a, with 45% of its kinetic energy on Ba, 31% on Sr (22% on Sr2) and 24% on Ge (19% on Ge1). Under 40 cm⁻¹ the fit can be off by tens of cm⁻¹, and can hide a weak instability. A mode can be low because its atoms are heavy, so these shares needn't show which atom is held most loosely.", "A separate calculation of its harmonic spectrum, by frozen waves, found no imaginary mode at its own wavevectors.", "The remaining notes are on the crystal's structure and ground state.", "In r²SCAN, a gap as narrow as this crystal's is often half the real one, or less."]}, "run_times": {"this_property": ["Drawing of randomly displaced supercells: 1 s on 4 vCPUs (AMD EPYC).", "r²SCAN single point, 122 runs: from 11 s (36 atoms, 15 k-points) to 3.1 min (60 atoms, 18 k-points) on 16 vCPUs, summing to 74 min.", "r²SCAN DFPT permittivity and Born charges with their ground state (12 atoms, 90 k-points, further k-points of its own for the field's response): 1.7 min on 16 vCPUs (AMD EPYC).", "phono3py and FourPhonon, phonon Boltzmann transport with three-phonon scattering and randomly sampled four-phonon processes, after a fit of force constants to given forces (12 atoms, 637 three-phonon q-points): 2.8 min on 16 vCPUs (Intel Xeon).", "Together these used 21 vCPU-hours."]}}